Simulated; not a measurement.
{"formula": "TaNbRh2", "space_group": "P4/mmm", "property": "relaxed structure and formation energy", "method": {"name": "r²SCAN", "program": "dft", "known_error": "On alloys and other crystals with few anions or none in our tests, it missed measured formation enthalpies by 0.05 eV per atom and volumes by 1.5% on average. Its competing phases and elements may have used any of our builds. Put on one zero, their energies agreed within 0.13 meV per atom in nine of ten, but about one magnetic run in fifty ended in another state."}, "notes": ["A learned potential took the relaxation's first steps, and DFT finished it. No distortion of lower symmetry was looked for, except any that an order of spins or orbitals brings, so the crystal may be unstable against one.", "The values with spin–orbit coupling rest on a further run, with no atom moved. All the others leave it out.", "The hull is built from a list of measured and predicted phases of these elements, in the same method. Most of those were relaxed by a learned potential and then loosely by DFT, which in a few left the potential's cell as it was.", "In our tests the cohesive energies of 22 transition metals missed by 0.4 eV per atom on average, and a compound carries its elements' errors in proportion.", "The states at the Fermi level are averaged over about 0.1 eV.", "The formation energy is relative to bcc Ta, bcc Nb and fcc Rh.", "Our list of phases has no other structure of this formula, so none was compared."], "structure": {"cell": {"a": 4.034, "c": 3.838}, "sites": [["Ta", "1a", 0, 0, 0], ["Nb", "1c", 0.5, 0.5, 0], ["Rh", "2e", 0, 0.5, 0.5]], "relaxed_in": "r²SCAN", "before_relaxation": {"source": "a calculated one from the Alexandria database", "space_group": "P4/mmm", "cell": {"a": 4.064, "c": 3.871}, "sites": [["Ta", "1a", 0, 0, 0], ["Nb", "1c", 0.5, 0.5, 0], ["Rh", "2e", 0, 0.5, 0.5]]}}, "values": {"formation_energy_eV_per_atom": -0.476, "energy_above_hull_meV_per_atom": 33, "cohesive_energy_eV_per_atom": 6.79, "band_gap_eV": 0.0, "states_at_fermi_level_per_eV_per_atom": 0.75, "unenhanced_sommerfeld_coefficient_mJ_per_K2_per_mol_of_atoms": 1.78, "density_g_per_cm3": 12.75, "volume_Å3_per_atom": 15.62, "magnetic_order": "none", "formation_energy_with_spin_orbit_eV_per_atom": -0.477, "band_gap_with_spin_orbit_eV": 0.0, "states_at_fermi_level_with_spin_orbit_per_eV_per_atom": 0.76, "dimensions_of_bonding": 3, "is_polar": false, "nearest_neighbours_Å": {"Nb–Rh": 2.78, "Ta–Rh": 2.78}, "neighbours": {"Ta": "8 Rh at 2.78 Å and 4 Nb at 2.85 Å [cuboctahedron]", "Nb": "8 Rh at 2.78 Å and 4 Ta at 2.85 Å [cuboctahedron]", "Rh": "4 Ta at 2.78 Å, 4 Nb at 2.78 Å and 4 Rh at 2.85 Å [cuboctahedron]"}, "shortest_distances_of_other_pairs_Å": {"Ta–Ta": 3.84, "Nb–Nb": 3.84}, "lowest_mixture_of_other_formulas": [{"formula": "TaRh2", "space_group": "I4_1/amd", "share_of_atoms": 0.6, "formation_energy_eV_per_atom": -0.633, "structure_is_from": "our own calculations"}, {"formula": "TaNb5Rh2", "space_group": "P-4m2", "share_of_atoms": 0.4, "formation_energy_eV_per_atom": -0.324, "structure_is_from": "OQMD"}], "energy_above_that_mixture_meV_per_atom": 33}, "notes_on_the_results": {"notes": ["No lower state came from starting with parallel or opposed spins."]}, "run_times": {"relaxation_and_ground_state": ["The learned potential PET-MAD, first guess at the structure, which DFT may not use (4 atoms): 12 s on 4 vCPUs (Intel Xeon).", "r²SCAN single point, 13 runs: from 5 s (4 atoms, 490 k-points, light settings) to 18 s (8 atoms, 252 k-points, spin-polarised, light settings) on 4 vCPUs, summing to 1.9 min.", "r²SCAN relaxation (4 atoms, 588 k-points, 4 steps): 13 s on 4 vCPUs (Intel Xeon).", "r²SCAN relaxation (4 atoms, 3,380 k-points, 4 steps): 9 s on 16 vCPUs (AMD EPYC).", "r²SCAN single point with band energies (4 atoms, 686 k-points, bands at 307 k-points): 11 s on 4 vCPUs (Intel Xeon).", "r²SCAN single point with density of states (4 atoms, 2,304 k-points): 13 s on 4 vCPUs (AMD EPYC).", "r²SCAN+SOC single point with density of states (4 atoms, 2,304 k-points): 12 s on 16 vCPUs (AMD EPYC).", "Together these used 17 vCPU-minutes."]}}